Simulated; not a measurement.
{"formula": "La4NiAl3O12", "space_group": "I4/mmm", "property": "electric field gradients and quadrupole couplings", "method": {"name": "r²SCAN+U (U = 2.4 eV on Ni)", "program": "our DFT code", "known_error": "In our tests on 74 crystals, none a known magnet or with a U, 83 quadrupole couplings lay typically 10% from the measured ones, but small ones can be far off, and in four salts with nearly degenerate d orbitals Fe's Mössbauer splittings were mostly 1.6 to 3 times too large."}, "notes": ["The gradients are for atoms at rest. Vzz is the tensor's principal value of largest size. A coupling is the size of eQVzz/h, for the isotope's tabulated quadrupole moment Q (Stone, IAEA, INDC(NDS)-0833, 2021). A site's number counts its element's sites in the structure's order.", "The gradient at Ni is less sure than the known error says. In our repeats of gradients over 0.3 × 10²¹ V/m² that passed our other checks, our DFT code's and VASP's sizes differed by over a quarter at 17 of 48 sites of Ni and 12 of 44 of Ir, against 4% of all others.", "The gradients are those of the magnetic state, whose order, uneven filling of the orbitals or slight distortion can give a site a gradient or an asymmetry that the structure's symmetry forbids. Where it makes a site's atoms differ, the largest is given. An NQR line leaves out the hyperfine field of that order, which would split it.", "The remaining notes are on the crystal's structure and ground state.", "In our tests on oxides, the gap in r²SCAN with a U missed measured ones by 0.5 eV on average, and was about as often too wide as too narrow.", "r²SCAN+U can choose the wrong magnetic order, or give one to a crystal that really has none.", "With a U, an order of the d orbitals can distort a crystal far more than it really does."], "caution": "The crystal's structure or ground state is in some doubt; see the notes after the results.", "structure": {"cell": {"a": 7.637, "c": 7.517}, "sites": [["La", "8f", 0.25, 0.25, 0.25], ["Ni", "2a", 0, 0, 0], ["Al", "2b", 0, 0, 0.5], ["Al", "4c", 0, 0.5, 0], ["O", "4d", 0, 0.5, 0.25], ["O", "4e", 0, 0, 0.2464], ["O", "8i", 0.2571, 0, 0], ["O", "8j", 0.253, 0.5, 0]], "relaxed_in": "r²SCAN+U (U = 2.4 eV on Ni)", "starting_structure": "a calculated one from the Alexandria database"}, "values": {"sites": {"La": {"Vzz_1e21_V_per_m2": 1.03, "asymmetry": 0.22, "isotope": "139La", "quadrupole_coupling_size_MHz": 5.11, "highest_NQR_line_MHz": 1.09}, "Ni": {"Vzz_1e21_V_per_m2": 11.7, "asymmetry": 0.0, "isotope": "61Ni", "quadrupole_coupling_size_MHz": 45.7, "highest_NQR_line_MHz": 22.9}, "Al1": {"Vzz_1e21_V_per_m2": 1.4, "asymmetry": 0.0, "Vzz_axis": "along c (towards a neighbouring O)", "isotope": "27Al", "quadrupole_coupling_size_MHz": 4.96, "highest_NQR_line_MHz": 1.49}, "Al2": {"Vzz_1e21_V_per_m2": 1.22, "asymmetry": 0.38, "Vzz_axis": "at right angles to c (towards a neighbouring O)", "isotope": "27Al", "quadrupole_coupling_size_MHz": 4.31, "highest_NQR_line_MHz": 1.26}, "O1": {"Vzz_1e21_V_per_m2": 1.7, "asymmetry": 0.0, "isotope": "17O", "quadrupole_coupling_size_MHz": 1.06, "highest_NQR_line_MHz": 0.317}, "O2": {"Vzz_1e21_V_per_m2": 9.41, "asymmetry": 0.0, "isotope": "17O", "quadrupole_coupling_size_MHz": 5.82, "highest_NQR_line_MHz": 1.75}, "O3": {"Vzz_1e21_V_per_m2": 4.44, "asymmetry": 0.17, "isotope": "17O", "quadrupole_coupling_size_MHz": 2.75, "highest_NQR_line_MHz": 0.82}, "O4": {"Vzz_1e21_V_per_m2": 1.92, "asymmetry": 0.23, "isotope": "17O", "quadrupole_coupling_size_MHz": 1.19, "highest_NQR_line_MHz": 0.353}}}, "ground_state": {"method": "r²SCAN+U", "program": "our DFT code", "energy_above_hull_meV_per_atom": 34, "magnetic_order": "antiferromagnetic", "kind_of_order_is_decided_in_this_method": false}, "notes_on_the_results": {"notes": ["By Löwdin's projections, Al1's p orbital along the axis of Vzz holds 0.46 electrons, and the two across it 0.47 each on average; Al2's p orbital along the axis of Vzz holds 0.46 electrons, and the two across it 0.47 each on average. These counts move charge from anions to cations, so they compare only between sites with like neighbours, and to about 0.03 electron. In our tests an imbalance of under 0.2 electron followed the gradient poorly.", "The remaining notes are on the crystal's structure and ground state.", "The crystal's relaxation began in space group Im-3m with 20 atoms in the primitive cell, and didn't keep that symmetry.", "The magnetic order is undecided, since the lowest states are too close to rank with confidence.", "The electrons with a U may settle in several states, and this is the lowest that a search found in this cell."]}, "run_times": {"this_property": ["Our DFT code, r²SCAN+U single point with electric field gradients (40 atoms, 96 k-points, spin-polarised): 22 s on 16 vCPUs (AMD EPYC).", "Our DFT code, r²SCAN+U single point (40 atoms, 96 k-points, spin-polarised): 31 s on 16 vCPUs (Intel Xeon).", "Together these used 14 vCPU-minutes."]}}